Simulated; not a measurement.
{"property": "charge levels of a point defect", "host": "bulk 2H-MoS₂", "formula": "MoS2", "space_group": "P6_3/mmc", "defect": "Se on a site of S", "symbol": "Se_S", "method": "The defects' values and the gaps are calculated by DFT, and not measured. The main ones are the hybrid HSE06's, with r²SCAN's beside them where those were obtained. The program is the DFT code, a plane-wave PAW code, at 420 eV, with one mean-value k-point in each supercell. In every functional the cell is held at the measured lattice, and the host's sites and the distances between them are r²SCAN's. At each charge r²SCAN relaxed many starts in the small cell (sites, bonds made or broken, spins and random moves), and the best of those in the main cell. HSE06 then relaxed the best few at the charges that might be stable, with further starts where a carrier might settle on one atom. Charged cells have Kumagai and Oba's correction (Phys. Rev. B 89, 195205), by our own code, with the static permittivity. Band edges are the perfect crystal's in the same functional, a hybrid's from a coarse mesh plus r²SCAN's change to a fine one, and they aren't shifted to the measured gap. As a check of the size, r²SCAN's lowest structures were relaxed again in the large cell. There is no spin–orbit coupling, dispersion term or vibrational energy. Each run's spin is collinear and fixed. Open shells with no net spin were tried only on dangling bonds in a covalent crystal, or where some moments had turned over by themselves. Holes on separate anions were mostly tried only with parallel spins, so their net spin is undecided.", "known_error": "Against 60 measured levels of pairs, most of them in Si and none a deep one in an oxide, this method's HSE06 missed by 0.09 eV on average and by at most 0.42, so close levels or spins may be in the wrong order, and 14 of the 60 came out metastable or at or beyond a band's edge. Against 18 measured binding energies HSE06 missed by 0.21 eV on average and by at most 0.74, nearly always binding too strongly. Other functionals' values weren't checked against measurements. Levels in wide-gap oxides and nitrides are probably less sure, since they move with the share of exact exchange. The large cell moved about 95% of r²SCAN's levels and bindings by 0.09 eV or less, though it tends to move a layered host's further. Searching 61 defects again, with three times the random moves, found a lower state in HSE06 for 5 of them, by 0.2 to 0.5 eV, and at 7 of 183 stable charges.", "definitions": "Each charge has the lowest sites, shape and spin that were found for it, so a level may join states on unlike sites. Levels are thermodynamic. Stable charges, structures and unlabelled values are HSE06's. A level at or just beyond an edge is of a localised state, and may lie inside the real gap, above all where HSE06's is too narrow. Another functional's values are for the same charges, from its own valence band, and may lie outside its own gap. They're left out where no such state was obtained in it, or its lowest isn't counted. A state isn't counted if a carrier has over 30% of its weight spread on the far half of the atoms, so shallow, hydrogen-like levels are missing, and such a donor or acceptor shows as charged across the gap. Nor is one in which the host breaks down at an extreme charge, by joining its anions with more holes than the parts bring or by further atoms leaving their sites, though most that have a milder charge's shape do count, as do most pairs with v_O at +2. Such states weren't searched in full. A state's energy is its cell's less the perfect cell's, with its electrons exchanged at the valence band's top and no reservoir for its atoms. Its nearest atoms are in Å from its middle. An atom's moment is the spin in its share of the cell, which can be a neighbour's dangling bond's. A small v is a vacancy.", "notes_with_values_in_HSE06_unless_they_name_another_method": [], "band_gap_eV": {"HSE06": 1.44, "r2SCAN": 1.0}, "stable_charges_in_HSE06": [0], "charge_transition_levels": [], "states": [{"method": "HSE06", "charge": 0, "stable_for_fermi_levels_eV": [0.0, 1.44], "net_spin_μB": 0, "structure": "One Se lies on a 3-fold site of S, with 3 Mo at 2.51 Å and 7 S at 3.19 to 3.20 Å.", "energy_eV": {"HSE06": -4567.649}, "of_which_Kumagai_Oba_correction_eV": 0, "nearest_atoms": ["Se 0.00 0.00 0.00", "Mo -1.60 0.93 -1.69", "Mo 1.60 0.93 -1.69", "Mo 0.00 -1.85 -1.69", "S 3.18 0.00 -0.16", "S -3.18 0.00 -0.16", "S 1.59 2.76 -0.16", "S -1.59 2.76 -0.16", "S 1.59 -2.76 -0.16", "S -1.59 -2.76 -0.16", "S 0.00 0.00 -3.20"]}], "search": {"charges_tried": [-2, -1, 0, 1, 2], "r2SCAN_relaxations_in_the_small_cell": 132, "r2SCAN_relaxations_in_the_main_cell": 5, "HSE06_relaxations": 1}, "host_crystal": {"lattice": "measured (Physical Review B 65, 0921051, 2002), with the atoms relaxed in r²SCAN", "primitive_cell_Å": ["3.1690 0.0000 0.0000", "-1.5845 2.7444 0.0000", "0.0000 0.0000 12.3240"], "atoms_Å": ["Mo 0.0000 1.8296 3.0810", "Mo 1.5845 0.9148 9.2430", "S 0.0000 1.8296 7.6898", "S 1.5845 0.9148 4.6342", "S 1.5845 0.9148 1.5278", "S 0.0000 1.8296 10.7962"], "static_permittivity_in_r2SCAN_xx_yy_zz": [14.9, 14.9, 6.0], "supercells": {"small": {"atoms": 72, "nearest_image_Å": 11}, "main": {"atoms": 120, "nearest_image_Å": 12.7, "matrix": [[4, 0, 0], [0, -1, -1], [3, 5, 0]], "k_point": [0.23, 0.27, 0.25]}, "large": {"atoms": 240, "nearest_image_Å": 17.6}}}, "run_times": ["search of many r²SCAN relaxations, four at a time, in the small cell, 5 runs (72 atoms): 351 to 1,011 s each on 16 vCPUs (AMD EPYC).", "r²SCAN relaxation, in the main cell, 6 runs: 57 to 138 s each on 8 vCPUs (AMD EPYC).", "HSE06 band edges, in the primitive cell (6 atoms): 14 s on 32 vCPUs (AMD EPYC).", "r²SCAN band edges, in the primitive cell, 2 runs (6 atoms): 10 s each on 32 vCPUs (AMD EPYC).", "HSE06 relaxation, in the main cell, 2 runs: 6 to 7 s each on one H100.", "r²SCAN relaxation, in the large cell: 50 s on 32 vCPUs (AMD EPYC).", "r²SCAN relaxation, in the large cell: 6 s on one H100."]}